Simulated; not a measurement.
{"formula": "Nb2RhSi2", "space_group": "C2/m", "property": "electric field gradients and quadrupole couplings", "method": {"name": "r²SCAN", "program": "dft", "known_error": "In our tests on 74 crystals, 83 quadrupole couplings of various elements lay typically 10% from the measured ones, and within 25% four times in five, though small ones can be far off."}, "notes": ["The gradients are for atoms at rest. Vzz is the tensor's principal value of largest size. A coupling is the size of eQVzz/h, for the isotope's tabulated quadrupole moment Q (Stone, IAEA, INDC(NDS)-0833, 2021). A site's number counts its element's sites in the structure's order."], "caution": "Some of these results are doubtful; see the notes after them.", "values": {"sites": {"Nb1": {"Vzz_1e21_V_per_m2": -2.8, "asymmetry": 0.61, "Vzz_axis": "at 58° to its shortest bond (to Si)", "isotope": "93Nb", "quadrupole_coupling_size_MHz": 21.7, "highest_NQR_line_MHz": 3.5}, "Nb2": {"Vzz_1e21_V_per_m2": -5.05, "asymmetry": 0.64, "Vzz_axis": "at 45° to its shortest bond (to Si)", "isotope": "93Nb", "quadrupole_coupling_size_MHz": 39.0, "highest_NQR_line_MHz": 6.28}, "Rh": {"Vzz_1e21_V_per_m2": 3.82, "asymmetry": 0.46}, "Si1": {"Vzz_1e21_V_per_m2": 1.97, "asymmetry": 0.62}, "Si2": {"Vzz_1e21_V_per_m2": 2.64, "asymmetry": 0.5}}}, "structure": {"cell": {"a": 10.051, "b": 3.74, "c": 9.205, "beta": 119.1}, "sites": [["Nb", "4i", 0.0223, 0, 0.1846], ["Nb", "4i", 0.1904, 0, 0.6009], ["Rh", "4i", 0.2866, 0, 0.1369], ["Si", "4i", 0.3661, 0, 0.933], ["Si", "4i", 0.4745, 0, 0.6137]], "relaxed_in": "r²SCAN", "starting_structure": "a calculated one from the Alexandria database"}, "ground_state": {"method": "r²SCAN", "program": "dft", "energy_above_hull_meV_per_atom": 57, "magnetic_order": "none"}, "notes_on_the_results": {"notes": ["By Löwdin's projections, Nb1's d orbitals hold 4.37 electrons, and dxy + dx²−y² − (dxz + dyz)/2 − dz² is −0.03, with z along the axis of Vzz; Nb2's d orbitals hold 4.35 electrons, and dxy + dx²−y² − (dxz + dyz)/2 − dz² is −0.10, with z along the axis of Vzz. These counts move charge from anions to cations, so they compare only between sites with like neighbours, and to about 0.03 electron. A positive imbalance makes Vzz more positive, but uneven p orbitals, which aren't counted, often outweigh it.", "At Rh, Si1 and Si2, a coarser mesh of k-points may change the gradient by up to a quarter, or by 0.04 × 10²¹ V/m² where it is small."]}, "run_times": {"this_property": ["r²SCAN single point with electric field gradients, 2 runs (10 atoms): 15 s (1,280 k-points) and 26 s (2,688 k-points) on 16 vCPUs (AMD EPYC).", "r²SCAN single point (10 atoms, 675 k-points): 11 s on 16 vCPUs (AMD EPYC).", "Together these used 14 vCPU-minutes."]}}